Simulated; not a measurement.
{"material": "bilayer Bi₂SeS₂", "family": "van der Waals bilayers", "design": {"layer": "Bi2SeS2"}, "joint": "bilayer Bi₂SeS₂", "method": "Two layers in vacuum, at 0 K, with their atoms and lattice relaxed in r²SCAN+rVV10 (PAW, 500 eV, and 700 eV for the lattice). They are also pressed up to 1.2 Å closer and relaxed again, and the lower minimum is kept. Stiffnesses are those between the layers' centres of mass, with each plane of atoms free to move as a whole, and that for shear is the mean of two directions. The parted layers keep the joint's lattice. Where a crystal has two unlike gaps that alternate, only one is calculated. Band gaps are found on a k-mesh, where any spin–orbit shift is r²SCAN's, and any shift to HSE06 is interpolated from a mesh that may be coarser. Energies and forces have no spin–orbit coupling or dipole correction. No other stacking, magnetic order or charge-density wave is sought.", "check_against_measurements": {"summary": "Against the shear modes of few-layer graphene, hBN and 18 stacks of chalcogenides, measured by Raman scattering or pump and probe, the mean shear stiffness was 38% off in a change between two of them, and it met the check's bar only without Bi₂Te₃ (Zhao et al., 2014), which had been set aside beforehand. It was too low in every case, and by 26 to 62% in the tellurides, among them MnBi₂Te₄ (Bartram et al., 2022), the only magnet or ternary, and one crystal's softer direction was threefold off (Froehlicher et al., 2017). Against breathing modes the normal stiffness was too low in 17 of 20 crystals, and most of its error is from Bi₂Te₃ and MnBi₂Te₄, whose measurements others contradict. The gap was 0.15 Å wider on average than 26 bulk crystals' (Crystallography Open Database), or 0.08 Å without the four whose outermost atoms are pnictogens. The work of separation missed its bar, and at 0.19 J/m² off in a change did no better than predicting none.", "properties": {"shear stiffness": {"bar": "met", "least_change_taken_as_resolved": "40%"}, "normal stiffness": {"bar": "missed, with an error in a change of 76% on all 20 crystals, against a bar of 28%, and 104% for predicting no change", "least_change_taken_as_resolved": "80%"}, "gap between the layers": {"bar": "missed, with an error in a change of 0.33 Å, against a bar of 0.15, and 0.64 for predicting no change", "least_change_taken_as_resolved": "0.35 Å"}}, "failed": {"work of separation": "an error in a change of 0.19 J/m², against a bar of 0.10 and 0.19 for predicting no change"}}, "start": "The layers began as they lie in a library's structure of the crystal, which a learned potential had relaxed. The library doesn't list that structure as measured. Their gap began at 3.32 Å. Once relaxed, they were pressed 1.2 Å closer and relaxed again, which led to the same energy, within 0.002 J/m².", "spins": "The calculation has no spin polarisation.", "k_mesh": [15, 15], "values": {"normal_stiffness_GPa_per_nm": 38.8, "breathing_mode_per_cm": 18.3, "breathing_mode_share_of_rigid_motion": 1.0, "shear_stiffness_GPa_per_nm": 17.3, "shear_modes_per_cm": [12.2, 12.2], "gap_between_outermost_nuclei_angstrom": 2.747, "nearest_atoms": "S–S", "nearest_distance_angstrom": 3.61, "work_of_separation_J_per_m2": 0.272, "rigid_pull_angstrom_and_J_per_m2": [[-0.3615, 0.0378], [-0.1815, 0.0082], [-0.0015, 0.0], [0.1785, 0.0059], [0.3585, 0.0205], [0.5385, 0.0398], [0.7185, 0.0611], [0.8985, 0.0825], [1.0785, 0.1029]], "one_layer_as_it_lies_in_the_joint": {"method": "HSE06 plus r²SCAN's spin–orbit shift", "band_gap_eV": 1.08}, "bilayer": {"method": "HSE06 plus r²SCAN's spin–orbit shift", "band_gap_eV": 0.84}}, "structure_before_relaxing": {"lattice_angstrom": [[4.133, 0.0, 0.0], [-2.0665, 3.5793, 0.0], [0.0, 0.0, 32.4]], "symbols": ["Bi", "S", "Se", "Bi", "S", "Bi", "S", "Se", "Bi", "S"], "positions_angstrom": [[0.0, 0.0, 9.224], [2.067, 1.193, 7.838], [0.0, 2.386, 11.188], [2.067, 1.193, 13.151], [0.0, 0.0, 14.538], [2.067, 1.193, 19.249], [0.0, 2.386, 17.862], [0.0, 0.0, 21.212], [0.0, 2.386, 23.176], [2.067, 1.193, 24.562]], "layer": [0, 0, 0, 0, 0, 1, 1, 1, 1, 1]}, "structure": {"lattice_angstrom": [[4.0586, 0.0, 0.0], [-2.0293, 3.5149, 0.0], [0.0, 0.0, 32.4]], "symbols": ["Bi", "S", "Se", "Bi", "S", "Bi", "S", "Se", "Bi", "S"], "positions_angstrom": [[0.0, 0.0, 9.465], [2.029, 1.172, 8.06], [0.0, 2.343, 11.443], [2.029, 1.172, 13.419], [0.0, 0.0, 14.827], [2.029, 1.172, 18.982], [0.0, 2.343, 17.574], [0.0, 0.0, 20.958], [0.0, 2.343, 22.936], [2.029, 1.172, 24.342]], "layer": [0, 0, 0, 0, 0, 1, 1, 1, 1, 1]}, "run_times": ["r²SCAN+rVV10 relaxation of the lattice in the DFT code, 2 runs (10 atoms): 65 to 101 s each on 16 vCPUs (Intel Xeon).", "r²SCAN+rVV10 relaxation (10 atoms): 9 s on 16 vCPUs (Intel Xeon).", "r²SCAN+rVV10 relaxation, 2 runs (5 atoms): 97 to 99 s each on 4 vCPUs (AMD EPYC).", "r²SCAN+rVV10 single points, 6 runs (10 atoms): 99 to 297 s each on 16 vCPUs (AMD EPYC, Intel Xeon).", "r²SCAN+rVV10 band edges, 4 runs (5 to 10 atoms): 4 to 9 s each on 16 vCPUs (AMD EPYC).", "r²SCAN spin–orbit band edges, 2 runs (5 to 10 atoms): 19 to 56 s each on 16 vCPUs (AMD EPYC).", "HSE06 band edges, 2 runs (5 to 10 atoms): 21 to 31 s each on 16 vCPUs (AMD EPYC)."]}